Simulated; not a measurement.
{"formula": "Mo3FePtN", "space_group": "P2_13", "property": "orbital make-up of the electronic states", "method": {"name": "r²SCAN, with Löwdin's projections of the states", "program": "our DFT code", "known_error": "In our tests on 61 crystals, our DFT code and VASP agreed within 0.05 eV on a centre and 1 point on a share nine times in ten, but another choice of orbitals often changes a share by 10 to 60% of itself, and typically moves a centre by 0.1 eV, or by 0.3 for an early metal's d and 0.7 for a metal's p."}, "notes": ["Our DFT code projects the states on free atoms' orbitals, made orthogonal by Löwdin's method, and our own script averages over energy, so counts and shares are approximate.", "A shell's centre is the mean energy of the middle 80% of its filled states, over all its element's atoms, and its marks are the means around their 10% and 90% points. Its count includes its share of the bonds, so a formally empty shell has one too.", "What a shell has below the lowest energy that is counted, as in the 2s bands of N, O and F, is left out, so its count can be short.", "Energies are from the Fermi level, and states are counted down to −12 eV. A shell may have gaps between its marks, so its centre is a mean and needn't be a level. Weight in a distant band can pull a mark far out, and the centre too.", "Densities of states are of both spins, and are converged to about 5%, except beside narrow peaks and in dips. Those at the Fermi level are averaged over about 0.1 eV, so beside a steep edge they take in its tail.", "The rest of the states lies in shells that aren't named, such as most elements' outer s, or in no orbital, as between the atoms. Most metals' empty p shells aren't projected on, so their neighbours' counts and shares take in part of that weight.", "These states are calculated without spin–orbit coupling, which would split Pt 5d.", "The remaining notes are on the crystal's structure and ground state.", "r²SCAN can give a metal moments that are too large, or that the real one lacks, and can choose the wrong order."], "values": {"filled_shells": {"Mo 4d": {"electrons_per_atom": 5.0, "centre_eV": -3.04, "lower_mark_eV": -6.6, "upper_mark_eV": -0.6}, "Fe 3d": {"electrons_per_atom": 6.5, "centre_eV": -3.17, "lower_mark_eV": -5.3, "upper_mark_eV": -0.8}, "Pt 5d": {"electrons_per_atom": 8.8, "centre_eV": -4.3, "lower_mark_eV": -5.8, "upper_mark_eV": -1.6}, "N 2p": {"electrons_per_atom": 4.0, "centre_eV": -6.34, "lower_mark_eV": -7.9, "upper_mark_eV": -3.3}}, "states_at_the_fermi_level_per_eV_per_atom": 0.58, "mean_states_per_eV_per_atom_in_ranges_from_the_fermi_level": {"−1.5 to 0 eV": 0.75, "−0.3 to 0 eV": 0.52, "0 to 0.3 eV": 0.58, "0 to 1.5 eV": 0.75}, "shares_at_the_fermi_level_percent": {"Mo 4d": 60, "Fe 3d": 21, "Pt 5d": 9, "N 2p": 3, "the rest": 8}, "states_at_the_fermi_level_per_eV_per_atom_of_its_element": {"Mo 4d": 0.7, "Fe 3d": 0.73, "Pt 5d": 0.3, "N 2p": 0.1}}, "structure": {"cell": {"a": 6.785}, "sites": [["Mo", "12b", 0.0385, 0.127, 0.8007], ["Fe", "4a", 0.18, 0.18, 0.18], ["Pt", "4a", 0.5656, 0.5656, 0.5656], ["N", "4a", 0.8738, 0.8738, 0.8738]], "relaxed_in": "r²SCAN", "starting_structure": "a calculated one from the Materials Project"}, "ground_state": {"method": "r²SCAN", "program": "our DFT code", "energy_above_hull_meV_per_atom": 0, "magnetic_order": "ferromagnetic"}, "notes_on_the_results": {"notes": ["Within 1.5 eV of the Fermi level the density of states, per eV and atom and averaged over about 0.1 eV, is highest (1.04) at the upper end of that range. Within 1.5 eV of the Fermi level it is lowest (0.49) at −0.15 eV."]}, "run_times": {"this_property": ["Our DFT code, r²SCAN single point with density of states (24 atoms, 6×6×6 k-mesh, 10×10×10 k-mesh for the density of states, spin-polarised): 5.9 min on 16 vCPUs (Intel Xeon)."]}}